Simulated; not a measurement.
{"material": "Pm-3m HoHg(110) on P2₁3 CoSi(110)", "family": "joints between two conductors", "design": {"substrate": "CoSi", "film": "HoHg", "fit": 1}, "method": "One abrupt interface between two stoichiometric slabs in vacuum, at 0 K, with the film strained to the substrate. Indices are on the axes of each space group's standard setting. Each crystal was relaxed beforehand in r²SCAN+rVV10 in VASP. The learned potential PET-MAD ranked its faces and endings, and with D3 chose the arrangement, and but for magnetic metals and some other magnets set the film's thinning and inner displacements and each slab's far face, which DFT holds as they are. r²SCAN+rVV10 in our DFT code (PAW, 480 eV, dipole correction) relaxed up to 6 Å on each side of the interface, and the same atoms of each slab alone, for up to three pairs of endings. The values are those of the pair with the highest work of separation less the cost of its two cuts, which is the potential's less what the bare slabs gain in DFT.", "check_against_measurements": {"summary": "The works were compared with published values for 30 pairs. The 6 pairs of solid elements, whose values rest on estimated surface energies, were 0.27 J/m² off (root mean square), but the 24 of a metal on a carbide, nitride or boride, mostly measured as liquid drops and then raised by 28% (the median by which the solid metals' calculated surface energies exceed their liquids' measured surface tensions), were 1.3 J/m² too high on average, and their differences hardly beat predicting none (1.15 against 1.26 J/m²). The work functions of 41 faces, nearly all of elements, were 0.31 eV off, and 0.11 eV too low on average. Works between other compounds, and the distance, are unchecked. About a fifth of the library was added after this comparison: most of its magnets, ordered alloys and semimetals, every crystal of over 24 atoms, and those with Pr, Nd or a noble gas.", "properties": {"work of separation": {"bar": "missed, with an error in a change of 1.18 J/m², against a bar of 0.45 and 1.44 for predicting no change", "least_change_taken_as_resolved": "1.45 J/m²"}, "contact potential": {"bar": "missed, with an error in a change of 0.41 eV, against a bar of 0.30 and 0.82 for predicting no change", "least_change_taken_as_resolved": "0.45 eV"}}}, "known_limit": "Where our DFT code holds a lanthanide's 4f shell in the core, it uses pslibrary's PAW files with an added f projector. That projector was set by agreement with VASP, so a repeat in VASP isn't wholly independent.", "warnings": ["The 4f electrons of Ho are held in the core, as for a trivalent atom, by pslibrary's PAW files with an added f projector that was set by agreement with VASP.", "Nothing tests how far the two crystals would react in time, or whether this interface could be grown. Other faces, endings or oxygen contents can give very different values."], "substrate": {"formula": "CoSi", "space_group": "P2_13", "lattice_lengths_A": [4.376, 4.376, 4.376], "face": "(110)", "cells_in_the_ending": 1, "outer_planes_before_relaxing": "Si, CoSi at 0.6 Å, Co₂ at 1.4 Å, CoSi at 2.1 Å", "on_the_relaxed_bare_face": "each element's outermost atom lies at a depth of 0.0 Å for Si and 0.6 Å for Co", "bare_work_function_eV": 5.1}, "film": {"formula": "HoHg", "space_group": "Pm-3m", "lattice_lengths_A": [3.66, 3.66, 3.66], "face": "(110)", "cells_in_the_ending": 1, "outer_planes_before_relaxing": "HoHg, HoHg at 2.6 Å", "on_the_relaxed_bare_face": "each element's outermost atom lies at a depth of 0.0 Å for Ho and 0.1 Å for Hg", "note": "The lattice lengths are the unstrained crystal's, and the bare levels the strained film's.", "bare_work_function_eV": 3.77}, "fit": "3 cells of HoHg(110) on 2 of CoSi(110), with [1-11] along [1-10], in 54.2 Å² and 94 atoms; the film is strained by −2.4% and −2.4% in the plane and +2.2% along its normal", "values": {"work_of_separation_J_per_m2": 2.73, "shortest_distance_across_A": 2.6, "contact_potential_eV": -1.33}, "standard_errors": {}, "definitions": {"work_of_separation_J_per_m2": "The energy to part the interface into two relaxed slabs, with the film still strained.", "shortest_distance_across_A": "The shortest distance between an atom of the substrate and one of the film.", "contact_potential_eV": "The film's work function less the substrate's, on the bare faces that join."}, "search": ["the learned potential PET-MAD, with D3's dispersion, relaxed 32 placings, and has a work of separation of 2.91 J/m² for this one", "CoSi ends, before relaxing and in one cell of its face, in Si, CoSi at 0.6 Å, Co₂ at 1.4 Å, CoSi at 2.1 Å", "HoHg ends, before relaxing and in one cell of its face, in HoHg, HoHg at 2.6 Å", "the potential has no spin, and was given Y in place of Ho"], "other_endings": [], "bonding": "shortest distance across 2.60 Å (Ho–Co, the film's atom first); contacts within 1.17 times their covalent radii and 0.7 Å of both atoms' shortest: Ho–Co 9.2 per nm² at 2.60–3.41 Å, Hg–Si 5.5 per nm² at 2.69–2.79 Å, Ho–Si 14.8 per nm² at 2.75–3.13 Å, Hg–Co 3.7 per nm² at 2.84–2.93 Å", "structure": {"cell_A": [[0.0, 6.188, 0.0], [-8.752, 0.0, 0.0], [0.0, 0.0, 38.4]], "symbols": "Si Co Si Co Co Co Si Si Si Co Si Co Co Co Si Si Si Co Si Co Co Co Si Si Si Co Si Co Co Co Si Si Si Co Si Co Co Co Si Si Si Co Si Co Co Co Si Si Si Co Si Co Co Co Si Si Si Co Si Co Co Co Si Si Ho Hg Ho Hg Ho Hg Ho Hg Ho Hg Ho Hg Ho Hg Ho Hg Ho Hg Ho Hg Ho Hg Ho Hg Ho Hg Ho Hg Ho Hg", "substrate_atoms": 64, "positions_from_the_learned_potential_A": [[-1.73, 6.06, 6.88], [-3.89, 5.53, 7.46], [-2.64, 3.65, 7.44], [-0.49, 3.16, 8.1], [-2.63, 1.53, 8.27], [-1.72, 5.31, 9.02], [-0.4, 1.01, 8.78], [-3.97, 4.65, 9.53], [-1.78, 3.07, 9.89], [-3.91, 2.43, 10.49], [-2.6, 0.59, 10.47], [-0.47, 0.0, 11.14], [-2.65, 4.64, 11.39], [-1.72, 2.2, 12.02], [-0.41, 4.06, 12.01], [-3.97, 1.55, 12.59], [-1.78, 0.0, 12.98], [-3.91, 5.53, 13.55], [-2.6, 3.67, 13.57], [-0.47, 3.09, 14.2], [-2.65, 1.55, 14.44], [-1.72, 5.31, 15.09], [-0.41, 0.97, 15.11], [-3.96, 4.65, 15.68], [-1.78, 3.11, 16.08], [-3.91, 2.41, 16.61], [-2.57, 0.56, 16.74], [-0.43, 0.04, 17.33], [-2.67, 4.62, 17.53], [-1.71, 2.24, 18.19], [-0.41, 4.15, 18.2], [-3.94, 1.31, 18.68], [-6.1, 6.06, 6.88], [-8.27, 5.53, 7.46], [-7.01, 3.65, 7.44], [-4.86, 3.16, 8.1], [-7.01, 1.53, 8.27], [-6.1, 5.31, 9.02], [-4.78, 1.01, 8.78], [-8.34, 4.65, 9.53], [-6.16, 3.07, 9.89], [-8.29, 2.43, 10.49], [-6.97, 0.59, 10.47], [-4.84, 0.0, 11.14], [-7.03, 4.64, 11.39], [-6.1, 2.2, 12.02], [-4.79, 4.06, 12.01], [-8.34, 1.55, 12.59], [-6.15, 0.0, 12.98], [-8.29, 5.54, 13.54], [-6.97, 3.67, 13.56], [-4.83, 3.09, 14.2], [-7.03, 1.55, 14.44], [-6.1, 5.3, 15.06], [-4.78, 0.95, 15.09], [-8.36, 4.66, 15.65], [-6.13, 3.05, 16.06], [-8.28, 2.44, 16.62], [-6.97, 0.55, 16.73], [-4.87, 6.16, 17.22], [-7.05, 4.58, 17.39], [-6.05, 2.2, 18.2], [-4.82, 4.09, 18.12], [-8.26, 1.65, 18.72], [-6.97, 5.19, 31.52], [-6.97, 2.1, 31.47], [-5.5, 1.06, 28.74], [-8.42, 0.03, 28.85], [-6.95, 5.19, 26.09], [-6.95, 2.1, 26.09], [-5.58, 1.13, 23.55], [-8.41, 0.04, 22.92], [-6.83, 5.46, 19.88], [-6.77, 2.27, 20.94], [-1.14, 1.07, 31.52], [-1.13, 4.16, 31.47], [-8.42, 3.12, 28.74], [-2.59, 2.1, 28.85], [-1.12, 1.06, 26.09], [-1.12, 4.16, 26.09], [-8.43, 3.15, 23.42], [-2.57, 1.99, 23.33], [-1.47, 0.2, 20.16], [-0.85, 3.43, 20.72], [-4.05, 3.13, 31.52], [-4.05, 0.03, 31.47], [-2.58, 5.18, 28.74], [-5.5, 4.16, 28.85], [-4.04, 3.13, 26.09], [-4.04, 0.03, 26.09], [-2.51, 5.12, 23.48], [-5.57, 4.25, 23.29], [-3.84, 3.23, 20.68], [-4.2, 0.06, 21.21]], "relaxed_positions_A": [[-1.73, 6.06, 6.88], [-3.89, 5.53, 7.46], [-2.64, 3.65, 7.44], [-0.49, 3.16, 8.1], [-2.63, 1.53, 8.27], [-1.72, 5.31, 9.02], [-0.4, 1.01, 8.78], [-3.97, 4.65, 9.53], [-1.78, 3.07, 9.89], [-3.91, 2.43, 10.49], [-2.6, 0.59, 10.47], [-0.47, 0.0, 11.14], [-2.65, 4.64, 11.39], [-1.72, 2.2, 12.02], [-0.41, 4.06, 12.01], [-3.97, 1.55, 12.59], [-1.78, 0.0, 12.98], [-3.91, 5.54, 13.56], [-2.6, 3.67, 13.58], [-0.47, 3.09, 14.21], [-2.64, 1.54, 14.48], [-1.72, 5.3, 15.13], [-0.41, 0.98, 15.12], [-3.96, 4.65, 15.69], [-1.79, 3.1, 16.09], [-3.92, 2.43, 16.63], [-2.57, 0.56, 16.76], [-0.42, 0.05, 17.39], [-2.67, 4.61, 17.57], [-1.73, 2.23, 18.24], [-0.43, 4.14, 18.2], [-3.96, 1.34, 18.7], [-6.1, 6.06, 6.88], [-8.27, 5.53, 7.46], [-7.01, 3.65, 7.44], [-4.86, 3.16, 8.1], [-7.01, 1.53, 8.27], [-6.1, 5.31, 9.02], [-4.78, 1.01, 8.78], [-8.34, 4.65, 9.53], [-6.16, 3.07, 9.89], [-8.29, 2.43, 10.49], [-6.97, 0.59, 10.47], [-4.84, 0.0, 11.14], [-7.03, 4.64, 11.39], [-6.1, 2.2, 12.02], [-4.79, 4.06, 12.01], [-8.34, 1.55, 12.59], [-6.15, 0.0, 12.98], [-8.3, 5.55, 13.55], [-6.98, 3.67, 13.57], [-4.82, 3.09, 14.2], [-7.03, 1.54, 14.47], [-6.1, 5.29, 15.08], [-4.78, 0.96, 15.1], [-8.36, 4.66, 15.65], [-6.13, 3.05, 16.07], [-8.3, 2.45, 16.65], [-6.96, 0.57, 16.76], [-4.86, 6.17, 17.24], [-7.07, 4.58, 17.42], [-6.05, 2.22, 18.25], [-4.82, 4.11, 18.14], [-8.26, 1.67, 18.76], [-6.94, 5.22, 31.4], [-6.94, 2.13, 31.35], [-5.47, 1.09, 28.63], [-8.39, 0.06, 28.73], [-6.93, 5.22, 25.97], [-6.93, 2.13, 25.97], [-5.5, 1.17, 23.52], [-8.4, 0.1, 22.89], [-6.87, 5.41, 19.88], [-6.82, 2.17, 20.98], [-1.11, 1.1, 31.4], [-1.11, 4.19, 31.35], [-8.39, 3.15, 28.63], [-2.56, 2.13, 28.73], [-1.09, 1.1, 25.97], [-1.09, 4.19, 25.97], [-8.38, 3.21, 23.38], [-2.44, 1.91, 23.17], [-1.52, 0.2, 20.09], [-0.94, 3.49, 20.76], [-4.03, 3.16, 31.4], [-4.02, 0.06, 31.35], [-2.56, 5.22, 28.63], [-5.48, 4.19, 28.73], [-4.01, 3.16, 25.97], [-4.01, 0.06, 25.97], [-2.48, 5.08, 23.36], [-5.5, 4.3, 23.32], [-3.92, 3.2, 20.72], [-4.23, 0.05, 21.16]], "largest_force_eV_per_A": 0.027}, "run_times": ["structure search with the learned potential PET-MAD and D3 (94 atoms): 178 s on 16 vCPUs (AMD EPYC).", "r²SCAN+rVV10 relaxation of a slab in our DFT code, 3 runs (30 to 94 atoms): 50 to 402 s each on 16 vCPUs (AMD EPYC, Intel Xeon).", "r²SCAN+rVV10 single point of a slab in our DFT code, 3 runs (30 to 94 atoms): 40 to 710 s each on 16 vCPUs (AMD EPYC, Intel Xeon)."]}